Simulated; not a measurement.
{"formula": "CuTe", "space_group": "P4/nmm", "property": "electric field gradients and quadrupole couplings", "method": {"name": "r²SCAN+rVV10", "program": "dft", "known_error": "In our tests on 74 crystals, 83 quadrupole couplings of various elements lay typically 10% from the measured ones, and within 25% four times in five, though small ones can be far off."}, "notes": ["The gradients are for atoms at rest. Vzz is the tensor's principal value of largest size. A coupling is the size of eQVzz/h, for the isotope's tabulated quadrupole moment Q (Stone, IAEA, INDC(NDS)-0833, 2021).", "Spin–orbit coupling is left out, which can move the gradients at and beside Te. In our tests it moved some heavy elements' by next to nothing, and Bi's in Bi₂Se₃ by over half."], "caution": "Some of these results are doubtful; see the notes after them.", "structure": {"origin_choice": 2, "cell": {"a": 3.812, "c": 6.241}, "sites": [["Cu", "2a", 0.75, 0.25, 0], ["Te", "2c", 0.25, 0.25, 0.2793]], "relaxed_in": "r²SCAN+rVV10", "starting_structure": "a calculated one from the Alexandria database"}, "values": {"sites": {"Cu": {"Vzz_1e21_V_per_m2": 1.14, "asymmetry": 0.0, "Vzz_axis": "along c", "isotope": "63Cu", "quadrupole_coupling_size_MHz": 6.07, "highest_NQR_line_MHz": 3.03}, "Te": {"Vzz_1e21_V_per_m2": -14.3, "asymmetry": 0.0}}}, "ground_state": {"method": "r²SCAN+rVV10", "program": "dft", "energy_above_hull_meV_per_atom": 0, "magnetic_order": "none"}, "notes_on_the_results": {"notes": ["By Löwdin's projections, Cu's d orbitals hold 9.73 electrons, and dxy + dx²−y² − (dxz + dyz)/2 − dz² is +0.05, with z along the axis of Vzz. These counts move charge from anions to cations, so they compare only between sites with like neighbours, and to about 0.03 electron. A positive imbalance makes Vzz more positive, but uneven p orbitals, which aren't counted, often outweigh it.", "At Te, a coarser mesh of k-points may change the gradient by up to a quarter, or by 0.04 × 10²¹ V/m² where it is small."]}, "run_times": {"this_property": ["r²SCAN+rVV10 single point with electric field gradients, 2 runs (4 atoms): 6 s (4,050 k-points) and 9 s (10,800 k-points) on 16 vCPUs (AMD EPYC).", "r²SCAN+rVV10 single point (4 atoms, 2,268 k-points): 36 s on 4 vCPUs (Intel Xeon).", "Together these used 6.4 vCPU-minutes."]}}